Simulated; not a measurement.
{"property": "binding of a point defect to a dislocation", "host": "Si", "host_structure": "diamond-cubic", "dislocation": "perfect 60° dislocation", "burgers_vector": "1/2⟨110⟩, 3.85 Å long", "line": "⟨110⟩", "glide_plane": "{111}", "form": "glide set, with a 5/7 ring and its core atoms paired along the line (rings as seen along the line)", "defect": "interstitial As", "series": ["Interstitials at the perfect 60° dislocation (glide set) in Si, by defect", "Interstitial As at the dislocations of Si, by dislocation", "Interstitial As at the perfect 60° dislocation (glide set) in diamond-cubic elements, by host"], "definition": "The defect's energy in the perfect crystal less that at its best place found at the core, each over the same cell without it, so that a positive value means attraction. The defect is defined by the atoms added and removed, and may take any shape. The main value has the Fermi level at the middle of each method's own gap, and on each side the charge that HSE06 makes stable there, among those found. The cores' own bands keep their filling.", "cell": "A periodic cell of 576 atoms, 15.4 Å long along the line, has two straight dislocations of opposite sign. Each lies 18 Å from the nearest other, and the cell was strained to cancel its mean stress, except along the line. They were begun undissociated, and the cell is too small for widely split partials. One dislocation takes the defect.", "method": "Plane-wave PAW DFT in our DFT code, at 0 K, with no vibrations or spin–orbit coupling. Every run has a cutoff of 330 eV (the middle of its fade, and below the program's default for many elements) and Gaussian smearing of 0.01 eV. r²SCAN relaxed the structures, at its own lattice. The values in HSE06 and a dielectric-dependent r²SCAN hybrid (8.5% exact exchange, which is 1/ε∞ in r²SCAN) are single points on those. Each supercell's energy follows our DFT code's search for lower electronic states, magnetic ones included. The reference is a perfect supercell of 576 atoms with the same length along the line. Forces are under 0.02 eV/Å, at the k-point (¼, ¼, ¼). Charged cells have Kumagai and Oba's correction, with r²SCAN's static permittivity (a mean of 11.7), and the two cells are aligned by the potential at the atoms farthest from the cores. A charge counts only where our own test finds its carriers bound to the defect, and not spread through the cell or along a core. A carrier that only a hybrid's own relaxation would trap is missed.", "search": "At the core the learned potential PET-MAD made 96 relaxations, from unlike hollows and other places and from random leaps. At each charge of the main search another learned potential relaxed 76 starts. In 144 more in all, the interstitial had changed places with a near atom. DFT relaxed 17 structures: the lowest of those, and at other charges its own lowest. The perfect crystal was searched likewise, with 28 in DFT.", "known_errors": "This kind of calculation missed its small check against measurements. In Si, r²SCAN binds neutral O 44% and neutral B 90% more strongly than measured, and neutral Au 53% more weakly, though measurements average over sites. A weaker check of sites, mostly against images of nitride alloys, passed with 9 of 10: in eight cases in GaN, AlN and diamond (four from one experiment) r²SCAN puts the solute on the observed side of the core, as its size alone would, and in GaN it picks the dislocation that gathers more Al, but not the one that gathers more Mg. Binding energies in other hosts, and the charge levels, are unchecked. In 15 repeats, a cell with 1.8 times the atoms changed r²SCAN's binding by 0.025 eV (3%) on average, and by up to 0.08 eV (20%) for a charged dopant in GaAs. In 5, a longer line changed it by 0.016 eV (1%) on average. In 29 random cases, two searches from different seeds, one twice as wide and neither with exchanges of atoms, gave main values within 0.05 eV in 25. For a vacancy and an interstitial in SiC they differed by 0.6 and 0.7 eV (19 and 66%). In 6 cases the energy at some charge differed by over 0.1 eV, so the other charges and the levels are less sure. On 67 bindings in 14 semiconductors, r²SCAN in VASP differed by 0.024 eV (2%) on average, and at most by 0.18 eV (43%), for Cu in InP. That leaves out five in which VASP ended in another spin state, and those in which it gave no value. In 58 tests of r²SCAN, PBEsol and RPBE on small cells, these settings gave forces within 0.5% of those at 600 eV with the default cores.", "doubts": ["Some of these results are doubtful; see the notes after them."], "charge": {"at_the_core": 0, "in_the_perfect_crystal": 0}, "binding_energy_eV": {"r²SCAN": 3.09, "HSE06": 3.05, "dielectric-dependent r²SCAN hybrid": 3.14}, "agreement": "All find attraction. They span 0.09 eV, or 3% of their mean size.", "by_charge": {"+3": {"r²SCAN at the core": "not calculated", "r²SCAN in the perfect crystal": "4 Si at 2.42–2.43 Å, 0.0 μB"}, "+2": {"r²SCAN at the core": "not calculated", "r²SCAN in the perfect crystal": "4 Si at 2.42 Å, 1.0 μB"}, "+1": {"r²SCAN at the core": "3 Si at 2.30–2.57 Å, 0.0 μB", "r²SCAN in the perfect crystal": "3 Si at 2.22–2.35 Å, 0.0 μB", "binding_eV": {"r²SCAN": 3.14, "HSE06": 2.95}}, "0": {"r²SCAN at the core": "3 Si at 2.30–2.74 Å, 1.0 μB", "r²SCAN in the perfect crystal": "4 Si at 2.27–2.81 Å, 1.0 μB", "binding_eV": {"r²SCAN": 3.09, "HSE06": 3.05}}, "−1": {"r²SCAN at the core": "2 Si at 2.28–2.30 Å, 0.0 μB", "r²SCAN in the perfect crystal": "4 Si at 2.26–2.62 Å, 0.0 μB", "binding_eV": {"r²SCAN": 3.25, "HSE06": 3.24}}, "−3": {"r²SCAN at the core": "leaves electrons in a band", "r²SCAN in the perfect crystal": "not calculated"}}, "charge_levels": {"about": "Transitions between the charges that count, in eV above the perfect crystal's valence edge, so with no shallow, hydrogen-like ones. HSE06 has only the charges that r²SCAN makes stable, or nearly so, in or near its gap, at the core or in the crystal. The core's are given only within the window in which the clean core stays neutral, as judged by the clean array's bands and by opening a bond to trap two carriers.", "r²SCAN": {"crystal's_gap": 0.77, "in_the_perfect_crystal": {"+3/0": 0.16, "0/−1": 0.51}, "window": [0.21, 0.34], "at_the_core": "none found", "binding_eV_with_the_Fermi_level_at_the_window's_ends": [3.09, 3.09]}, "HSE06": {"crystal's_gap": 1.15, "in_the_perfect_crystal": {"+3/+1": 0.35, "+1/0": 0.4, "0/−1": 0.81}, "window": [0.23, 0.73], "at_the_core": {"+1/0": 0.3, "0/−1": 0.62}, "binding_eV_with_the_Fermi_level_at_the_window's_ends": [2.71, 3.16]}}, "by_place": {"about": "r²SCAN's binding at each unlike place that it relaxed, with the charge −1 there and in the perfect crystal.", "columns": ["x from the core's middle (Å)", "y", "the clean site's volume (% over the crystal's)", "nearest atoms", "binding (eV)"], "rows": [[3.0, 0.0, -1.1, "2 Si at 2.28–2.30 Å", 3.25], [-1.4, 0.3, 1.2, "3 Si at 2.31–2.40 Å", 2.98], [0.3, -2.0, 9.2, "2 Si at 2.29–2.31 Å", 2.97], [0.4, -2.2, 4.7, "2 Si at 2.27–2.28 Å", 2.97], [-0.1, -0.7, 2.9, "3 Si at 2.31–2.32 Å", 2.66]]}, "structures_in_r²SCAN": {"about": "Of the main states. Atoms are given in Å from the guest, with z along the line, and at the core y normal to {111}. The crystal's nearest neighbours are 2.36 Å apart. An interstitial's clean site is the six nearest atoms of the clean cell. A Löwdin charge depends on its basis, and suits only a comparison of the two places.", "clean_core": {"period_ang": 7.7, "in_7.70_ang_of_line": {"rings_of_3_4_5_or_7_atoms": {"5": 5, "7": 6}, "atoms_without_their_four_usual_neighbours": {}}, "shortest_and_longest_bonds_ang": {"Si–Si": [2.28, 2.54]}, "least_and_greatest_bond_angle_deg": [91, 138]}, "at_the_core": {"ang_from_the_core's_middle": 2.9, "side": "the extra half-plane's (compressed)", "clean_site's_Voronoi_volume_percent_over_the_crystal's": -0.3, "electron's_potential_energy_at_the_clean_site_over_the_far_atoms'_eV": 0.05, "nearest_atoms": "3 Si at 2.30–2.74 Å", "host_atoms_that_moved_over_0.3_bonds": 3, "Lowdin_charge_e": -0.11, "moment_added_to_the_cell_muB": 1.0, "guest's_Hirshfeld_moment_muB": 0.28, "atoms": ["As 0.00 0.00 0.00", "Si 2.23 -0.30 -0.46", "Si -1.66 -1.38 -0.86", "Si -0.70 1.86 -1.89", "Si -1.92 0.07 2.35", "Si -0.85 2.15 2.00", "Si -1.55 -0.21 -2.81", "Si 2.54 2.01 -0.23", "Si -3.25 -0.26 0.48", "Si -1.68 2.94 -0.01", "Si 1.41 2.72 1.74", "Si 3.06 -1.27 1.47", "Si -0.30 -1.17 3.42", "Si 1.46 2.72 -2.14", "Si 1.99 -0.43 3.37", "Si -1.24 -3.67 -0.71", "Si 3.01 -1.30 -2.42"]}, "in_the_perfect_crystal": {"nearest_atoms": "4 Si at 2.27–2.81 Å", "host_atoms_that_moved_over_0.3_bonds": 1, "Lowdin_charge_e": -0.05, "moment_added_to_the_cell_muB": 1.0, "guest's_Hirshfeld_moment_muB": 0.35, "relaxation_volume_from_the_cell's_pressure_ang3": 19.8, "atoms": ["As 0.00 0.00 0.00", "Si -2.00 -0.03 1.07", "Si 1.68 1.19 0.96", "Si 2.49 0.24 -1.06", "Si -1.30 -2.30 0.98", "Si -2.46 0.97 -1.02", "Si -0.03 -2.91 -0.94", "Si -1.13 0.20 -2.85", "Si 2.23 -2.13 -0.97", "Si 1.13 0.98 -2.87", "Si 2.31 0.20 2.95", "Si 1.16 3.44 0.97", "Si -1.14 -2.15 -2.88", "Si -2.37 1.04 3.05", "Si -0.05 -2.92 2.89", "Si -2.26 3.32 -0.94", "Si 2.19 -2.15 2.86", "Si -0.02 4.10 -0.97"]}}, "notes_on_the_results": {"doubts": ["In r²SCAN the clean cell would itself take up charge at that Fermi level, so the neutral line isn't the true reference there."]}, "run_times": ["r²SCAN relaxation of the host alone in the dipole's cell, with a search for lower electronic states, in our DFT code (576 atoms): 521 s on 32 vCPUs (Intel Xeon).", "a search of a defect's sites and shapes, with the learned potential PET-MAD, 2 runs (576 atoms): 301 to 659 s each on 16 vCPUs (AMD EPYC, Intel Xeon).", "r²SCAN relaxation of the defect in the dipole's cell, with a search for lower electronic states, in our DFT code, 17 runs (577 atoms): 28 to 133 s each on one H100.", "relaxations with a learned potential, and not DFT, 18 runs (577 atoms): 6 to 23 s each on one shared H100.", "r²SCAN relaxation of the host after the guest has left, in the dipole's cell, with a search for lower electronic states, in our DFT code, 6 runs (576 atoms): 28 to 35 s each on one H100.", "HSE06 single point of the defect in the dipole's cell, with a search for lower electronic states, in our DFT code, 3 runs (577 atoms): 55 to 57 s each on one H100.", "HSE06 single point of the host alone in the dipole's cell, with a search for lower electronic states, in our DFT code (576 atoms): 46 s on one H200.", "r²SCAN relaxation of carriers that the clean core traps, in the dipole's cell, with a search for lower electronic states, in our DFT code, 2 runs (576 atoms): 480 to 506 s each on 32 vCPUs (AMD EPYC).", "dielectric-dependent r²SCAN hybrid single point of the defect in the dipole's cell, with a search for lower electronic states, in our DFT code (577 atoms): 72 s on one H100.", "dielectric-dependent r²SCAN hybrid single point of the host alone in the dipole's cell, with a search for lower electronic states, in our DFT code (576 atoms): 60 s on one H200.", "r²SCAN relaxation of the host alone in the perfect supercell, with a search for lower electronic states, in our DFT code (576 atoms): 321 s on 32 vCPUs (AMD EPYC).", "r²SCAN relaxation of the defect in the perfect supercell, with a search for lower electronic states, in our DFT code, 28 runs (577 atoms): 28 to 72 s each on one H100.", "HSE06 single point of the defect in the perfect supercell, with a search for lower electronic states, in our DFT code, 5 runs (577 atoms): 53 to 56 s each on one H100.", "HSE06 single point of the host alone in the perfect supercell, with a search for lower electronic states, in our DFT code (576 atoms): 47 s on one H100.", "dielectric-dependent r²SCAN hybrid single point of the defect in the perfect supercell, with a search for lower electronic states, in our DFT code (577 atoms): 75 s on one H100.", "dielectric-dependent r²SCAN hybrid single point of the host alone in the perfect supercell, with a search for lower electronic states, in our DFT code (576 atoms): 56 s on one H200."]}